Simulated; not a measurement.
{"series": "Permittivity and gap: anatase TiO₂ with n times 2 Gd for Ti and 1 O vacancy, in the lowest arrangement found, stress-free", "what_changes": "the share", "about": "These values are gathered from the members' own records, and the series may have further members that aren't given here. A pair of members is compared in the methods that have both. The methods disagree on it if two put it in opposite orders, each by more than any stated margin, and it's otherwise too close to tell if one is within that margin. Signs are counted likewise. A percentage is null where the mean size is within the margin. Agreement between methods doesn't show that they're right.", "quantities": [{"quantity": "1000 over the mean static permittivity", "methods_and_checks": [{"for": ["n = 0"], "about": "DFT in VASP at 0 K, in small ordered cells, from structures that the learned potential PET-MAD proposed. Each functional has its own relaxations. A ferroelectric cell's permittivity is that of one frozen domain. So a dopant or strain that makes it more polar can lower it here, and yet raise it at room temperature, by bringing the Curie point nearer. No such permittivity has a check against measurements. Of the checks against measurements that bear on such cells, r²SCAN+rVV10 passed 1 and missed 2, as the members' records say."}, {"for": ["n = 1 in 16 formula units, Ti₁₄Gd₂O₃₁", "n = 1 in 12 formula units, Ti₁₀Gd₂O₂₃", "n = 1 in 8 formula units, Ti₆Gd₂O₁₅"], "about": "DFT in VASP at 0 K, in small ordered cells, from structures that the learned potential PET-MAD proposed. Each functional has its own relaxations. A ferroelectric cell's permittivity is that of one frozen domain. So a dopant or strain that makes it more polar can lower it here, and yet raise it at room temperature, by bringing the Curie point nearer. No such permittivity has a check against measurements. Of the checks against measurements that bear on such cells, r²SCAN+rVV10 passed 1 and missed 3, as the members' records say. It missed the check of changes with doping and alloying. A doped cell is one arrangement in one shape of cell, either of which can decide the sign of a change."}], "members": [{"member": "n = 0", "r²SCAN+rVV10": 21.0, "PBEsol": 19.3, "LDA": 22.4}, {"member": "n = 1 in 16 formula units, Ti₁₄Gd₂O₃₁", "note": "The anatase cell ends in another form in PBEsol than in r²SCAN+rVV10 and the LDA, so their values are for different structures, in which some distances differ by about 1.5 Å or more, even at one volume. Its own record lists a doubt.", "r²SCAN+rVV10": 25.2, "PBEsol": 27.0, "LDA": 27.3}, {"member": "n = 1 in 12 formula units, Ti₁₀Gd₂O₂₃", "note": "The anatase cell is at the edge of what counts as that phase, since in r²SCAN+rVV10 its bonds or its shape have changed by more than the search itself allowed. The anatase cell ends in another form in the LDA than in r²SCAN+rVV10 and PBEsol, so their values are for different structures, in which some distances differ by about 1.7 Å or more, even at one volume. Its own record lists a doubt.", "r²SCAN+rVV10": 33.9, "PBEsol": 32.9, "LDA": 41.9}, {"member": "n = 1 in 8 formula units, Ti₆Gd₂O₁₅", "note": "The anatase cell is at the edge of what counts as that phase, since in r²SCAN+rVV10 its bonds or its shape have changed by more than the search itself allowed. The anatase cell ends in another form in r²SCAN+rVV10 than in PBEsol and the LDA, so their values are for different structures, in which some distances differ by about 0.6 Å or more, even at one volume. Its own record lists a doubt.", "r²SCAN+rVV10": 39.6, "PBEsol": 44.5, "LDA": 38.7}], "agreement": {"margin": 0.5, "all methods": {"on_each_member's_sign": {"agree": 4, "disagree": 0}, "on_each_pair's_order": {"agree": 5, "disagree": 1}}, "PBEsol against r²SCAN+rVV10": {"on_each_member's_sign": {"agree": 4, "disagree": 0}, "on_each_pair's_order": {"agree": 6, "disagree": 0}, "mean_difference": 1.0, "mean_absolute_difference_as_percent_of_the_mean_size": 7.9, "mean_absolute_difference_in_changes_between_members_as_percent_of_their_mean_size": 35.0}, "LDA against r²SCAN+rVV10": {"on_each_member's_sign": {"agree": 4, "disagree": 0}, "on_each_pair's_order": {"agree": 5, "disagree": 1}, "mean_difference": 2.65, "mean_absolute_difference_as_percent_of_the_mean_size": 10.4, "mean_absolute_difference_in_changes_between_members_as_percent_of_their_mean_size": 42.5}}}, {"quantity": "the permittivity between fields of ±1 MV/cm along the most polarisable axis", "methods_and_checks": [{"for": ["n = 0"], "about": "DFT in VASP at 0 K, in small ordered cells, from structures that the learned potential PET-MAD proposed. Each functional has its own relaxations. Of the checks against measurements that bear on such cells, r²SCAN+rVV10 passed none and missed 1, as the members' records say."}, {"for": ["n = 1 in 16 formula units, Ti₁₄Gd₂O₃₁", "n = 1 in 12 formula units, Ti₁₀Gd₂O₂₃", "n = 1 in 8 formula units, Ti₆Gd₂O₁₅"], "about": "DFT in VASP at 0 K, in small ordered cells, from structures that the learned potential PET-MAD proposed. Each functional has its own relaxations. Of the checks against measurements that bear on such cells, r²SCAN+rVV10 passed none and missed 1, as the members' records say. A doped cell is one arrangement in one shape of cell, either of which can decide the sign of a change."}], "members": [{"member": "n = 0", "r²SCAN+rVV10": 57.3, "PBEsol": 62.6, "LDA": 53.1}, {"member": "n = 1 in 16 formula units, Ti₁₄Gd₂O₃₁", "note": "The field switches it in PBEsol and the LDA. The anatase cell ends in another form in PBEsol than in r²SCAN+rVV10 and the LDA, so their values are for different structures, in which some distances differ by about 1.5 Å or more, even at one volume. Its own record lists a doubt.", "r²SCAN+rVV10": 51.7, "PBEsol": 80.6, "LDA": 91.8}, {"member": "n = 1 in 12 formula units, Ti₁₀Gd₂O₂₃", "note": "The anatase cell is at the edge of what counts as that phase, since in r²SCAN+rVV10 its bonds or its shape have changed by more than the search itself allowed. The anatase cell ends in another form in the LDA than in r²SCAN+rVV10 and PBEsol, so their values are for different structures, in which some distances differ by about 1.7 Å or more, even at one volume. Its own record lists a doubt.", "r²SCAN+rVV10": 31.6, "PBEsol": 33.7, "LDA": 28.0}, {"member": "n = 1 in 8 formula units, Ti₆Gd₂O₁₅", "note": "The anatase cell is at the edge of what counts as that phase, since in r²SCAN+rVV10 its bonds or its shape have changed by more than the search itself allowed. The anatase cell ends in another form in r²SCAN+rVV10 than in PBEsol and the LDA, so their values are for different structures, in which some distances differ by about 0.6 Å or more, even at one volume. Its own record lists a doubt.", "r²SCAN+rVV10": 28.9, "PBEsol": 23.8, "LDA": 25.8}], "agreement": {"margin": 1.6, "all methods": {"on_each_member's_sign": {"agree": 4, "disagree": 0}, "on_each_pair's_order": {"agree": 5, "disagree": 1}}, "PBEsol against r²SCAN+rVV10": {"on_each_member's_sign": {"agree": 4, "disagree": 0}, "on_each_pair's_order": {"agree": 5, "disagree": 1}, "mean_difference": 7.8, "mean_absolute_difference_as_percent_of_the_mean_size": 24.4, "mean_absolute_difference_in_changes_between_members_as_percent_of_their_mean_size": 99.9}, "LDA against r²SCAN+rVV10": {"on_each_member's_sign": {"agree": 4, "disagree": 0}, "on_each_pair's_order": {"agree": 5, "disagree": 1}, "mean_difference": 7.3, "mean_absolute_difference_as_percent_of_the_mean_size": 30.1, "mean_absolute_difference_in_changes_between_members_as_percent_of_their_mean_size": 126.7}}}, {"quantity": "the gap, in eV", "methods_and_checks": [{"for": ["n = 0"], "about": "DFT in VASP at 0 K, in small ordered cells, from structures that the learned potential PET-MAD proposed. Each functional has its own relaxations, but for the hybrids and any G₀W₀, which are on the r²SCAN+rVV10 structures. Of the checks against measurements that bear on such cells, HSE06 passed 1 and missed none, as the members' records say."}, {"for": ["n = 1 in 16 formula units, Ti₁₄Gd₂O₃₁", "n = 1 in 12 formula units, Ti₁₀Gd₂O₂₃", "n = 1 in 8 formula units, Ti₆Gd₂O₁₅"], "about": "DFT in VASP at 0 K, in small ordered cells, from structures that the learned potential PET-MAD proposed. Each functional has its own relaxations, but for the hybrids and any G₀W₀, which are on the r²SCAN+rVV10 structures. Of the checks against measurements that bear on such cells, HSE06 passed 1 and missed none, as the members' records say. A doped cell is one arrangement in one shape of cell, either of which can decide the sign of a change."}], "members": [{"member": "n = 0", "r²SCAN+rVV10": 2.55, "PBEsol": 2.14, "LDA": 2.11, "HSE06": 3.69, "dielectric-dependent hybrid": 3.5, "G₀W₀": 3.91}, {"member": "n = 1 in 16 formula units, Ti₁₄Gd₂O₃₁", "note": "The anatase cell ends in another form in PBEsol than in r²SCAN+rVV10 and the LDA, so their values are for different structures, in which some distances differ by about 1.5 Å or more, even at one volume. Its own record lists a doubt.", "r²SCAN+rVV10": 3.05, "PBEsol": 2.21, "LDA": 2.61, "HSE06": 4.28, "dielectric-dependent hybrid": 4.14}, {"member": "n = 1 in 12 formula units, Ti₁₀Gd₂O₂₃", "note": "The anatase cell is at the edge of what counts as that phase, since in r²SCAN+rVV10 its bonds or its shape have changed by more than the search itself allowed. The anatase cell ends in another form in the LDA than in r²SCAN+rVV10 and PBEsol, so their values are for different structures, in which some distances differ by about 1.7 Å or more, even at one volume. Its own record lists a doubt.", "r²SCAN+rVV10": 3.0, "PBEsol": 2.63, "LDA": 2.59, "HSE06": 4.23, "dielectric-dependent hybrid": 4.2}, {"member": "n = 1 in 8 formula units, Ti₆Gd₂O₁₅", "note": "The anatase cell is at the edge of what counts as that phase, since in r²SCAN+rVV10 its bonds or its shape have changed by more than the search itself allowed. The anatase cell ends in another form in r²SCAN+rVV10 than in PBEsol and the LDA, so their values are for different structures, in which some distances differ by about 0.6 Å or more, even at one volume. Its own record lists a doubt.", "r²SCAN+rVV10": 3.32, "PBEsol": 2.93, "LDA": 2.8, "HSE06": 4.56, "dielectric-dependent hybrid": 4.63}], "agreement": {"margin": 0.02, "all methods": {"on_each_member's_sign": {"agree": 4, "disagree": 0}, "on_each_pair's_order": {"agree": 5, "disagree": 1}}, "PBEsol against r²SCAN+rVV10": {"on_each_member's_sign": {"agree": 4, "disagree": 0}, "on_each_pair's_order": {"agree": 5, "disagree": 1}, "mean_difference": -0.502, "mean_absolute_difference_as_percent_of_the_mean_size": 16.9, "mean_absolute_difference_in_changes_between_members_as_percent_of_their_mean_size": 60.6}, "LDA against r²SCAN+rVV10": {"on_each_member's_sign": {"agree": 4, "disagree": 0}, "on_each_pair's_order": {"agree": 5, "disagree": 0, "too_close_to_tell": 1}, "mean_difference": -0.453, "mean_absolute_difference_as_percent_of_the_mean_size": 15.2, "mean_absolute_difference_in_changes_between_members_as_percent_of_their_mean_size": 14.0}, "HSE06 against r²SCAN+rVV10": {"on_each_member's_sign": {"agree": 4, "disagree": 0}, "on_each_pair's_order": {"agree": 6, "disagree": 0}, "mean_difference": 1.21, "mean_absolute_difference_as_percent_of_the_mean_size": 40.6, "mean_absolute_difference_in_changes_between_members_as_percent_of_their_mean_size": 12.7}, "dielectric-dependent hybrid against r²SCAN+rVV10": {"on_each_member's_sign": {"agree": 4, "disagree": 0}, "on_each_pair's_order": {"agree": 5, "disagree": 1}, "mean_difference": 1.14, "mean_absolute_difference_as_percent_of_the_mean_size": 38.2, "mean_absolute_difference_in_changes_between_members_as_percent_of_their_mean_size": 50.4}}}]}